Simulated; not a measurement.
{"fragment": "Ti(CH3CH(CH3)O)(CH3C(CH3)O)", "formula": "TiC6H13O2", "face": "C49-TiSi₂(021)", "about": "Part of a network of reactions for the thermal atomic layer deposition of TiSi2 on itself. The slab was cut from the crystal at rev-vdW-DF2's lattice (a = 3.537, b = 13.585, c = 3.572 Å), and is 8.6 Å thick, with its lowest 56% of atoms held and Si outermost. In rev-vdW-DF2 it had the lowest surface energy, by only 0.1%, of 34 endings of 9 low-index faces that aren't polar, each in its smallest cell, at chemical potentials midway between those of the film's equilibria with its two neighbouring solids. In rev-vdW-DF2's tests of this slab with Cl, CO and an adatom, a finer k-mesh than the energies' moved an energy of adsorption by up to 0.010 eV (0.7%), a wider cell (where the site was the same) by 0.01 eV (0.8%), and more held layers by 0.04 eV (3.3%), where the percentages are of those energies' mean size. By rev-vdW-DF2's static energies this ending would take up more Si even at the film's Si-poor limit, so a lone fragment here binds to a face that would probably be partly covered. The solid TiSi2 of a cycle's reactions is the usual form, against which this one's static energy is -0.015 eV an atom in rev-vdW-DF2. The film is taken to be this form of the crystal, though it may grow in another, or be amorphous.", "method": "Plane-wave PAW DFT. rev-vdW-DF2 made the structures and vibrations, from starts that learned potentials proposed, and r²SCAN+rVV10, optB88-vdW and RPBE are single points on those structures. optB88-vdW is close kin to rev-vdW-DF2, so their agreement shows little, and RPBE has no dispersion, so it binds large fragments too weakly. A star marks what is adsorbed. Each fragment is alone in its cell on a clean face, where a film that grows is crowded and rough. Energies are electronic, with no zero-point energy unless they say so. The slab is Ti30Si60, with its lowest 50 atoms held, in a cell of 1.36 nm² by 27.5 Å, with a dipole correction. Its k-mesh is 2×2 shifted for structures and 3×3 for energies, which are extrapolated from a Gaussian smearing of 0.2 eV. Each energy had a search for lower electronic states. rev-vdW-DF2's also tested for a magnet, and the other methods have spin only where it found one. Free molecules and solids were relaxed in rev-vdW-DF2 too, in cells and meshes of their own, and each method has one cutoff for them and the slab. Atoms count as bonded within 1.22 times the sum of their covalent radii plus 0.1 Å, and hollows of different stacking aren't told apart. Wavenumbers are with the slab held still, so by the reduced mass the stretch of a bond to one of its atoms is too low, by up to about half where that atom is much the lighter.", "search": "The learned potential PET-MAD relaxed 112 starts, which were made by docking it at random sites. It then tried 96 changes to the lowest. Another learned potential relaxed 144 more starts. DFT relaxed 5 of the proposed structures.", "known_errors": ["Against 9 binding energies of H, O and small molecules on Ru, Rh and Ir, derived from measurements, the mean absolute error was 0.33 eV (29% of the mean size) in rev-vdW-DF2, 0.49 (43%) in r²SCAN+rVV10, 0.33 (29%) in optB88-vdW and 0.29 (25%) in RPBE. In rev-vdW-DF2, all of them were too strong. RPBE's error is mostly that of NH₃ and two alkanes, which it binds too weakly or not at all. In rev-vdW-DF2, 7 differences between them of over 0.2 eV (0.61 on average) were 25% off, and 100% had the right sign. So rev-vdW-DF2 missed our pass mark (0.2 eV and 25%, with differences under 50% off and 85% right in sign). Trends between faces are barely tested. No measured case had a halogen, a precursor or a large ligand, or was on Mo or a compound.", "In all 26 whole reactions that were checked against tabulated enthalpies (of metal halides, carbonyls and RuO₄), all four methods put the way from the gaseous precursor to the film too far uphill, by a mean 1.6 to 1.9 eV a molecule (47% to 57% of the mean size). Their spread doesn't show this error, and how it's shared among the steps is unknown.", "A random 75 early fragments were searched again, about three times as hard and from another seed. In rev-vdW-DF2 that found a state over 0.1 eV lower (3% of a mean formation energy) in 6 of them, by at most 0.8 eV. The larger ones among them had had about 50 to 65 starts on PET-MAD, where later ones have 112."], "first_starts_that_became_something_else_on_PET-MAD": {"Ti(CH3CH(CH3)O)* + CH3C(CH3)O*": 1}, "formation_energy_eV": {"reaction": "Ti(solid) + 6 CH4(g) + 2 H2O(g) → Ti(CH3CH(CH3)O)(CH3C(CH3)O)* + 7.5 H2(g)", "rev-vdW-DF2": 0.32, "r²SCAN+rVV10": 0.51, "optB88-vdW": 0.07, "RPBE": 2.86, "range": "2.79 eV, 297% of their mean size (0.44 eV without RPBE)", "signs": "agree"}, "in_rev-vdW-DF2": {"bonded": "Ti to 3 Si and 2 Ti; C to 1 Si; O to 2 Ti", "bonds_to_the_slab_Å": {"Ti1–Si(s)": [2.45, 2.46, 2.77], "Ti1–Ti(s)": [3.12, 3.13], "C17–Si(s)": [1.98], "O22–Ti(s)": [2.36, 2.38]}, "own_bonds_Å": {"C2–C6": 1.52, "C6–C8": 1.52, "Ti1–O12": 1.78, "C6–O12": 1.42, "C13–C17": 1.52, "C17–C18": 1.52, "Ti1–O22": 1.95, "C17–O22": 1.5}, "bader_charge_e": -0.21, "bader_charges_e": {"Ti1": 1.57, "C2": 0.03, "C6": 0.52, "C8": 0.03, "O12": -1.1, "C13": 0.01, "C17": -0.18, "C18": 0.01, "O22": -1.16}, "work_function_eV": {"clean": 4.95, "with_it": 3.99}, "d_band_centre_of_the_bonded_atoms_when_clean_eV": 1.01, "largest_move_of_a_slab_atom_Å": 1.0, "poses_and_their_eV_above_it_on_the_structures_mesh": [["Ti to 3 Si and 2 Ti; C to 1 Si; O to 2 Ti", 0.0], ["Ti to 3 Si and 2 Ti; C to 1 Si; O to 2 Ti", 0.03]], "structure_Å": "Ti1 0.00 0.00 0.88; C2 -2.18 -1.47 3.67; H3 -2.44 -2.08 2.79; H4 -2.73 -0.52 3.60; H5 -2.51 -2.00 4.57; C6 -0.68 -1.23 3.72; H7 -0.43 -0.62 4.61; C8 0.13 -2.52 3.74; H9 1.21 -2.31 3.74; H10 -0.11 -3.13 2.85; H11 -0.12 -3.11 4.64; O12 -0.30 -0.46 2.58; C13 1.01 3.05 2.48; H14 0.27 3.62 1.90; H15 0.47 2.34 3.13; H16 1.55 3.76 3.12; C17 2.00 2.31 1.60; C18 2.88 1.45 2.49; H19 3.49 2.10 3.13; H20 3.56 0.81 1.91; H21 2.26 0.81 3.13; O22 1.27 1.46 0.61; Si(s) -0.05 -0.03 -1.89; Ti(s) 2.46 0.23 -1.02; Ti(s) -0.13 2.48 -1.02; Si(s) 0.81 -1.97 -0.33; Si(s) -2.08 0.54 -0.32; Si(s) 2.90 3.36 0.19"}, "notes_on_the_results": {"doubts": ["It moves an atom of the slab by 1.0 Å, so it doesn't simply lie on the face as that was cut."]}, "run_times": ["a search for a fragment's poses with the learned potential PET-MAD (112 atoms): 1,073 s on 16 vCPUs (Intel Xeon).", "relaxations with a learned potential, and not DFT (112 atoms): 32 s on one shared H100.", "rev-vdW-DF2 relaxation of a slab, 6 runs (90 to 112 atoms): 52 to 706 s each on 16 vCPUs (AMD EPYC, Intel Xeon).", "rev-vdW-DF2 single point on a slab, with a search for lower electronic states, 3 runs (90 to 112 atoms): 22 to 481 s each on 16 vCPUs (AMD EPYC, Intel Xeon).", "r²SCAN+rVV10 single point on a slab, with a search for lower electronic states, 2 runs (90 to 112 atoms): 124 to 339 s each on 16 vCPUs (AMD EPYC, Intel Xeon).", "optB88-vdW single point on a slab, with a search for lower electronic states, 2 runs (90 to 112 atoms): 68 to 184 s each on 16 vCPUs (Intel Xeon).", "RPBE single point on a slab, with a search for lower electronic states, 2 runs (90 to 112 atoms): 38 to 96 s each on 16 vCPUs (AMD EPYC, Intel Xeon).", "rev-vdW-DF2 force constants of an adsorbate by finite differences in the DFT code, 4 runs (112 atoms): 568 to 1,380 s each on 16 vCPUs (AMD EPYC, Intel Xeon)."]}